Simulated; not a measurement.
{"formula": "YAuSnTe3", "space_group": "Pnma", "property": "spin–orbit splittings at the band edges", "method": {"name": "r²SCAN with spin–orbit coupling", "program": "dft", "known_error": "In our tests on 11 semiconductors with no atom heavier than tellurium, r²SCAN's split-off energies were typically 5% under the measured ones (in Carrier and Wei, arXiv:cond-mat/0403409), while its gaps are usually too narrow, and its spin splittings have had only one test against measurement (Sakano et al., arXiv:1205.3005)."}, "notes": ["The bands, and so the gap, were made self-consistent with spin–orbit coupling, with no atom moved.", "The crystal has an inversion, which with time reversal keeps every level twofold, so no band's spins are split.", "Coordinates of k are in the reciprocal axes of the conventional cell.", "The remaining notes are on the crystal's structure and ground state.", "Without spin–orbit coupling, a narrow gap in r²SCAN+rVV10 of a compound of Sb, Te, Hg or Tl can be too wide as well as too narrow.", "With spin–orbit coupling a gap in r²SCAN+rVV10 is usually too narrow, so it needn't be nearer the real one than the gap without."], "caution": "The crystal's structure or ground state is in some doubt; see the notes after the results.", "structure": {"cell": {"a": 11.193, "b": 4.333, "c": 14.592}, "sites": [["Y", "4c", 0.0304, 0.25, 0.2367], ["Au", "4c", 0.2619, 0.25, 0.7311], ["Sn", "4c", 0.309, 0.25, -0.0014], ["Te", "4c", 0.0439, 0.25, 0.6115], ["Te", "4c", 0.2742, 0.25, 0.3469], ["Te", "4c", 0.4211, 0.25, 0.5952]], "relaxed_in": "r²SCAN+rVV10", "starting_structure": "a calculated one from the Open Quantum Materials Database"}, "values": {"r²SCAN_gap_without_the_coupling_eV": 0.78, "r²SCAN_gap_with_the_coupling_eV": 0.64, "valence_top_at": "Γ", "conduction_bottom_at": "near k = (0, 0.5, 0.42)", "valence_spin_splitting_meV": 0, "valence_spin_splitting_coefficient_α_eV_Å": 0, "conduction_spin_splitting_meV": 0, "conduction_spin_splitting_coefficient_α_eV_Å": 0}, "ground_state": {"method": "r²SCAN+rVV10", "program": "dft", "energy_above_hull_meV_per_atom": 61, "magnetic_order": "none"}, "notes_on_the_results": {"notes": ["Without the coupling, neither edge is a threefold level that lies clear of the other bands, so no split-off energy is given.", "The remaining notes are on the crystal's structure and ground state.", "The crystal's relaxation moved far from the starting structure.", "The ground state's band edges weren't searched for again with spin–orbit coupling, so its gap with that may be too wide."]}, "run_times": {"this_property": ["r²SCAN single point (24 atoms, 12 k-points): 32 s on 4 vCPUs (Intel Xeon).", "r²SCAN single point (24 atoms, 60 k-points): 17 s on 16 vCPUs (AMD EPYC).", "r²SCAN single point with band energies, 4 runs (24 atoms, 40 k-points): from 9 s (bands at 6 k-points) to 19 s (bands at 65 k-points) on 16 vCPUs (AMD EPYC), summing to 54 s.", "r²SCAN+SOC single point with band energies (24 atoms, 20 k-points, with a search for the band edges over many further k-points): 31 s on 16 vCPUs (AMD EPYC).", "Together these used 29 vCPU-minutes."]}}